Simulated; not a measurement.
{"step": "CCHCCCHCHCC* → CHCCCHCHCC* + C*", "face": "Rh(100)", "about": "Part of a network of reactions for the thermal atomic layer deposition of Rh on itself. The slab was cut from the crystal at rev-vdW-DF2's lattice (a = 3.811 Å), and is 7.6 Å thick, with its lowest 60% of atoms held. In rev-vdW-DF2 its surface energy is 14% above that of the lowest face that was tried, (111). In rev-vdW-DF2's tests of this slab with Cl, CO and an adatom, a finer k-mesh than the energies' moved an energy of adsorption by up to 0.01 eV (0.6%), a wider cell (where the site was the same) by 0.007 eV (0.4%), and more held layers by 0.02 eV (1.1%), where the percentages are of those energies' mean size.", "method": "Plane-wave PAW DFT in our DFT code. rev-vdW-DF2 made the structures and vibrations, from starts that learned potentials proposed, and r²SCAN+rVV10, optB88-vdW and RPBE are single points on those structures. optB88-vdW is close kin to rev-vdW-DF2, so their agreement shows little, and RPBE has no dispersion, so it binds large fragments too weakly. A star marks what is adsorbed. Each fragment is alone in its cell on a clean face, where a film that grows is crowded and rough. Energies are electronic, with no zero-point energy unless they say so. The slab is Rh80, with its lowest 48 atoms held, in a cell of 1.16 nm² by 25 Å, with a dipole correction. Its k-mesh is 2×2 shifted for structures and 3×3 for energies, which are extrapolated from a Gaussian smearing of 0.2 eV. Each energy had a search for lower electronic states. rev-vdW-DF2's also tested for a magnet, and the other methods have spin only where it found one. Wavenumbers are with the slab held still, so by the reduced mass the stretch of a bond to one of its atoms is too low, by up to about half where that atom is much the lighter. Reactants and products are each at their lowest found, and apart, from runs that aren't among those timed here. Atoms count as bonded within 1.22 times the sum of their covalent radii plus 0.1 Å, and hollows of different stacking aren't told apart.", "search": "The learned potential PET-MAD began 18 scans and 40 guesses with the bonds half made, and refined the lowest, which it also tried at 24 other places. Another learned potential climbed from 32 copies of the lowest tops. DFT tried 3 of the lowest paths, and a lower one may exist. Moves between sites and conformers are taken to be faster than the step. One calculator jumped between all these structures, which is the likely cause of any warning on its trajectory's energy.", "known_errors": ["Against 15 barriers of small molecules on Ru, Rh, Ir and NiAl, derived from measurements (three are those of functionals that match molecular beams, one of them RPBE), the mean absolute error was 0.41 eV (46% of the mean size) in rev-vdW-DF2, 0.50 (55%) in r²SCAN+rVV10, 0.35 (39%) in optB88-vdW and 0.16 (18%) in RPBE. On average rev-vdW-DF2 put the 7 from the gas 0.56 eV (77%) too low, the 5 splittings on the surface 0.29 eV (31%) too low and the 3 recombinations 0.28 eV (22%) too high. In rev-vdW-DF2, 29 differences between them of over 0.2 eV (0.87 on average) were 58% off, and 86% had the right sign. So rev-vdW-DF2 missed our pass mark (0.2 eV and 25%, with differences under 50% off and 85% right in sign). RPBE met it. Trends between faces are barely tested. No measured case had a halogen, a precursor or a large ligand, or was on Mo or a silicide.", "A random 162 steps were searched again on PET-MAD alone, about three times as hard and from another seed. In rev-vdW-DF2 its top was over 0.1 eV lower (about 14% of a typical barrier) in 24, and that much higher in 11. Only 10 of the lower ones were converged saddles that lead to the products, and those were at most 0.5 eV lower.", "As a test of the program alone, VASP made r²SCAN+rVV10 single points on the same structures for 1099 steps of smaller fragments without spin. Its barriers differed from our DFT code's by a mean 0.004 eV (0.6% of their mean size), and by at most 0.03."], "outcome": "The top is a saddle that was converged on DFT's forces, with a negative curvature along its mode. DFT relaxations from its two sides gave the structures before and after it. Those could stop at 0.05 eV/Å, so either may be a shelf and no true minimum.", "top_above_the_reactants_eV": {"rev-vdW-DF2": 0.99, "r²SCAN+rVV10": 0.88, "optB88-vdW": 1.13, "RPBE": 1.28, "range": "0.40 eV, 37% of their mean size (0.25 eV without RPBE)"}, "reaction_energy_eV": {"rev-vdW-DF2": -0.58, "r²SCAN+rVV10": -0.8, "optB88-vdW": -0.48, "RPBE": -0.35, "range": "0.45 eV, 81% of their mean size (0.32 eV without RPBE)", "signs": "agree"}, "rates": {"about": "By transition-state theory, at kT/h over the highest in free energy of the top and the two sides, with no tunnelling, diffusion or count of equivalent paths. Where two fragments meet, a constant is per site, and is to be multiplied by both coverages. The adsorbate's atoms vibrate harmonically on a rigid slab, with imaginary modes and those under 50 cm⁻¹ raised to that, which understates the entropy of what is loosely bound.", "°C": [200, 300, 400], "forward": {"rev-vdW-DF2_zero_point_change_to_the_top_eV": -0.04, "rev-vdW-DF2_prefactor_over_the_top_at_300_°C_per_s": "3.7e+12", "log10_rate_constant_per_s": {"rev-vdW-DF2": [2.4, 4.2, 5.4], "r²SCAN+rVV10": [3.6, 5.2, 6.3], "optB88-vdW": [0.9, 2.9, 4.4], "RPBE": [-0.7, 1.6, 3.3], "range": [4.3, 3.6, 3.0], "range_without_RPBE": [2.7, 2.3, 1.9]}}, "backward": {"rev-vdW-DF2_zero_point_change_to_the_top_eV": 0.0, "rev-vdW-DF2_prefactor_over_the_top_at_300_°C_per_s": "4.6e+12", "log10_rate_constant_per_s": {"rev-vdW-DF2": [-4.1, -1.1, 0.9], "r²SCAN+rVV10": [-5.2, -2.1, 0.1], "optB88-vdW": [-4.5, -1.5, 0.6], "RPBE": [-4.7, -1.7, 0.5], "range": [1.1, 1.0, 0.8], "range_without_RPBE": [1.1, 1.0, 0.8]}}}, "in_rev-vdW-DF2": {"apart": {"CCHCCCHCHCC*": "C to 4 Rh (×2); C to 2 Rh (×3); C to 1 Rh", "C*": "C to 5 Rh", "CHCCCHCHCC*": "C to 4 Rh; C to 2 Rh (×4); C to 1 Rh (×2)"}, "along_the_path": {"before": {"eV_against_the_top_on_the_structures_mesh": -0.8, "parting_C9–C11_Å": 1.45, "bonded": "C to 4 Rh (×2); C to 2 Rh (×3); C to 1 Rh (×3)"}, "top": {"eV_against_the_top_on_the_structures_mesh": 0.0, "parting_C9–C11_Å": 1.87, "bonded": "C to 4 Rh; C to 2 Rh (×4); C to 1 Rh (×2); C to 5 Rh"}, "after": {"eV_against_the_top_on_the_structures_mesh": -0.17, "parting_C9–C11_Å": 2.33, "bonded": "C to 4 Rh; C to 2 Rh (×4); C to 1 Rh (×2); C to 5 Rh"}}, "at_the_top": {"bonds_to_the_slab_Å": {"C1–Rh(s)": [2.03, 2.08, 2.18, 2.26], "C2–Rh(s)": [2.02, 2.13], "C3–Rh(s)": [2.28], "C5–Rh(s)": [2.25], "C7–Rh(s)": [2.01, 2.12], "C8–Rh(s)": [2.14, 2.21], "C9–Rh(s)": [2.17, 2.17], "C11–Rh(s)": [2.0, 2.0, 2.01, 2.01, 2.09]}, "own_bonds_Å": {"C1–C2": 1.38, "C2–C3": 1.42, "C3–C5": 1.44, "C5–C7": 1.43, "C7–C8": 1.39, "C8–C9": 1.35, "C9–C11": 1.87}, "bader_charge_e": -1.27, "bader_charges_e": {"C1": -0.34, "C2": -0.22, "C3": -0.02, "C5": -0.03, "C7": -0.12, "C8": -0.25, "C9": -0.11, "C11": -0.44}, "work_function_eV": {"clean": 5.37, "with_it": 4.68}, "d_band_centre_of_the_bonded_atoms_when_clean_eV": -1.76, "largest_move_of_a_slab_atom_Å": 0.25, "wavenumbers_cm-1": "293i 191 224 276 295 313 327 344 362 393 400 449 461 476 564 572 603 675 704 786 857 888 936 989 1111 1207 1319 1387 1472 1595 3036 3050 3133", "structure_Å": "C1 0.00 0.00 1.03; C2 0.01 1.26 1.59; C3 -0.96 2.07 2.22; H4 -1.67 1.59 2.90; C5 -0.95 3.51 2.21; H6 -1.65 4.01 2.89; C7 0.01 4.32 1.53; C8 0.01 5.71 1.46; C9 -0.04 7.02 1.78; H10 -0.02 7.63 2.68; C11 -0.03 8.07 0.23; Rh(s) -1.42 9.52 0.18; Rh(s) -1.52 1.40 0.11; Rh(s) 1.35 9.52 0.18; Rh(s) 1.36 1.42 0.09; Rh(s) -1.52 4.02 0.09; Rh(s) 1.36 4.02 0.06; Rh(s) -1.50 6.72 0.21; Rh(s) 1.43 6.71 0.21; Rh(s) -0.04 8.09 -1.86"}}, "run_times": ["a search for a fragment's poses with the learned potential PET-MAD (91 atoms): 911 s on 16 vCPUs (AMD EPYC).", "a search for a step's saddles with the learned potential PET-MAD (91 atoms): 1,463 s on 16 vCPUs (AMD EPYC).", "rev-vdW-DF2 search for a saddle and its ends in our DFT code, with the learned potential PET-MAD choosing the steps, 2 runs (91 atoms): 482 to 1,774 s each on 16 vCPUs (AMD EPYC, Intel Xeon).", "rev-vdW-DF2 relaxation of a slab in our DFT code (80 atoms): 67 s on 16 vCPUs (Intel Xeon).", "rev-vdW-DF2 single point on a slab in our DFT code, with a search for lower electronic states, 3 runs (80 to 91 atoms): 36 to 845 s each on 16 vCPUs (AMD EPYC, Intel Xeon).", "r²SCAN+rVV10 single point on a slab in our DFT code, with a search for lower electronic states, 2 runs (80 to 91 atoms): 157 to 274 s each on 16 vCPUs (AMD EPYC).", "optB88-vdW single point on a slab in our DFT code, with a search for lower electronic states, 2 runs (80 to 91 atoms): 129 to 219 s each on 16 vCPUs (Intel Xeon).", "RPBE single point on a slab in our DFT code, with a search for lower electronic states, 2 runs (80 to 91 atoms): 153 to 170 s each on 16 vCPUs (Intel Xeon).", "searches for saddles and their ends with a learned potential, and not DFT (91 atoms): 26 s on one shared H100.", "rev-vdW-DF2 force constants of an adsorbate by finite differences in our DFT code, 2 runs (91 atoms): 798 to 1,278 s each on 16 vCPUs (AMD EPYC, Intel Xeon)."]}